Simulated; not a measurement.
{"formula": "BiMg2AlO6", "space_group": "R3", "property": "electronic permittivity and Born charges", "method": {"name": "HSE06 perturbation theory, with the ions held, on the structure from r²SCAN", "program": "dft", "known_error": "In our tests of HSE06 on 19 crystals without moments, the electronic permittivity was typically 2% from the measured one, and at worst 35% too low."}, "notes": ["The indices and the reflectance, at normal incidence, hold well below the gap and above the vibrations, and the polarisability is by Clausius and Mossotti's relation. A single permittivity is a mean over directions, and the single index and the reflectance follow from the mean electronic permittivity. The principal indices are listed lowest first, and the birefringence is their spread.", "Tensors have x along a and y in the plane of a and b, and a Born tensor is that of the atom at its site's listed position, with a row for each direction of the field. An element's sites are numbered in the structure's order.", "The structure's stability wasn't tested in HSE06.", "The values leave out spin–orbit coupling.", "The remaining notes are on the crystal's structure and ground state.", "The gap in r²SCAN is typically 20 to 30% too narrow, by our tests."], "structure": {"cell": {"a": 5.16, "c": 13.778}, "sites": [["Bi", "3a", 0, 0, 0], ["Mg", "3a", 0, 0, 0.2084], ["Mg", "3a", 0, 0, 0.7125], ["Al", "3a", 0, 0, 0.5014], ["O", "9b", 0.0078, 0.641, 0.7715], ["O", "9b", 0.0443, 0.3807, 0.2651]], "relaxed_in": "r²SCAN", "starting_structure": "a calculated one from the Alexandria database"}, "values": {"electronic_permittivity": 3.96, "refractive_index": 1.99, "principal_refractive_indices": [1.988, 1.988, 1.995], "birefringence": 0.007, "reflectance_below_the_gap": 0.11, "electronic_polarisability_Å3_per_formula_unit": 12.6, "electronic_permittivity_tensor": [[3.95, 0, 0], [0, 3.95, 0], [0, 0, 3.98]], "born_charges_e": [{"site": "Bi", "mean": 4.49, "tensor": [[4.51, -0.29, 0], [0.29, 4.51, 0], [0, 0, 4.46]]}, {"site": "Mg1", "mean": 2.11, "tensor": [[2.01, -0.32, 0], [0.32, 2.01, 0], [0, 0, 2.3]]}, {"site": "Mg2", "mean": 2.03, "tensor": [[2.22, 0.05, 0], [-0.05, 2.22, 0], [0, 0, 1.65]]}, {"site": "Al", "mean": 3.57, "tensor": [[3.44, 0.91, 0], [-0.91, 3.44, 0], [0, 0, 3.84]]}, {"site": "O1", "mean": -2.01, "tensor": [[-2.14, -0.21, 0.31], [-0.1, -1.85, 0.32], [0.37, 0.42, -2.03]]}, {"site": "O2", "mean": -2.06, "tensor": [[-2.07, -0.19, 0.44], [-0.07, -2.05, 0.2], [0.48, 0.09, -2.05]]}]}, "ground_state": {"method": "r²SCAN", "program": "dft", "energy_above_hull_meV_per_atom": 50, "magnetic_order": "none"}, "run_times": {"this_property": ["HSE06 single point (10 atoms, 50 k-points): 6 s on 16 vCPUs (Intel Xeon).", "HSE06 DFPT permittivity and Born charges with their ground state (10 atoms, 50 k-points, further k-points of its own for the field's response): 35 s on 16 vCPUs (Intel Xeon).", "Together these used 11 vCPU-minutes."]}}